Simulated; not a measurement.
{"formula": "CsCl2F", "space_group": "P4/mmm", "property": "band gap", "method": {"name": "HSE06, without phonons or spin–orbit coupling, but for the values that name the coupling", "program": "dft"}, "values": {"band_gap_eV": 4.1, "gap_type": "indirect", "valence_top_at": "R", "conduction_bottom_at": "Z", "least_direct_gap_eV": 4.15, "least_direct_gap_at": "Z", "band_gap_with_spin_orbit_eV": 4.09}, "structure": {"cell": {"a": 4.143, "c": 6.868}, "sites": [["Cs", "1a", 0, 0, 0], ["Cl", "2h", 0.5, 0.5, 0.3489], ["F", "1c", 0.5, 0.5, 0]], "relaxed_in": "r²SCAN+rVV10", "starting_structure": "a calculated one, made by putting other elements into a structure from the Materials Project or the Crystallography Open Database and relaxing it with the learned potential PET-OMat"}, "ground_state": {"method": "r²SCAN+rVV10", "program": "dft", "energy_above_hull_meV_per_atom": 12, "band_gap_eV": 2.87, "magnetic_order": "none"}, "notes_on_the_results": {"notes": ["The gap with spin–orbit coupling is HSE06's, less the 0.01 eV that the coupling takes from the gap in r²SCAN on this structure."], "on_the_method": {"known_error": "In our tests on ten ionic halides to which it gave 4 to 6 eV, HSE06 was 1.1 to 2.6 eV narrower than the measured band gap."}}, "run_times": {"this_property": ["HSE06 single point with band energies (4 atoms, 72 k-points, bands at 5 k-points): 8 s on 16 vCPUs (Intel Xeon).", "r²SCAN single point, 2 runs (4 atoms): 5 s (72 k-points) and 7 s (384 k-points) on 4 vCPUs (Intel Xeon).", "r²SCAN single point with band energies, 2 runs (4 atoms, 72 k-points): 5 s (bands at 22 k-points) and 8 s (bands at 65 k-points) on 4 vCPUs (Intel Xeon).", "r²SCAN+SOC single point with band energies (4 atoms, 72 k-points, with a search for the band edges over many further k-points): 6 s on 16 vCPUs (Intel Xeon).", "Together these used 5.4 vCPU-minutes.", "Of these, the runs added for a study of the band edges with spin–orbit coupling (methods run: r²SCAN, r²SCAN+SOC) used 3.3 vCPU-minutes.", "A calculation may also rest on runs that weren't added for it."]}}